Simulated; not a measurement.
{"formula": "Sc2Pd4ZnIn", "space_group": "R-3m", "property": "relaxed structure and formation energy", "method": {"name": "r²SCAN", "program": "dft", "known_error": "On alloys and other crystals with few anions or none in our tests, it missed measured formation enthalpies by 0.05 eV per atom and volumes by 1.5% on average. Its competing phases and elements may have used any of our builds. Put on one zero, their energies agreed within 0.13 meV per atom in nine of ten, but about one magnetic run in fifty ended in another state."}, "notes": ["A learned potential took the relaxation's first steps, and DFT finished it. No distortion of lower symmetry was looked for, except any that an order of spins or orbitals brings, so the crystal may be unstable against one.", "The hull is built from a list of measured and predicted phases of these elements, in the same method. Most of those were relaxed by a learned potential and then loosely by DFT, which in a few left the potential's cell as it was.", "In our tests the cohesive energies of 22 transition metals missed by 0.4 eV per atom on average, and a compound carries its elements' errors in proportion.", "The states at the Fermi level are averaged over about 0.1 eV.", "A label such as Pd1 counts that element's sites, in the structure's order.", "Our list of phases has no other structure of this formula, so none was compared."], "values": {"formation_energy_eV_per_atom": -0.832, "energy_above_hull_meV_per_atom": 14, "cohesive_energy_eV_per_atom": 4.37, "band_gap_eV": 0.0, "states_at_fermi_level_per_eV_per_atom": 0.51, "unenhanced_sommerfeld_coefficient_mJ_per_K2_per_mol_of_atoms": 1.19, "density_g_per_cm3": 8.7, "volume_Å3_per_atom": 16.6, "magnetic_order": "none", "dimensions_of_bonding": 3, "is_polar": false, "nearest_neighbours_Å": {"Pd–Zn": 2.69, "Sc–Pd": 2.7, "Pd–In": 2.82}, "neighbours": {"Sc": "8 Pd at 2.70 to 2.93 Å, 3 Zn at 3.19 Å and 3 In at 3.23 Å", "Pd1": "1 Zn at 2.69 Å, 4 Sc (3 at 2.76 and 1 at 2.93 Å), 3 In at 2.82 Å and 3 Pd at 3.19 Å", "Pd2": "4 Sc (1 at 2.70 and 3 at 2.79 Å), 3 Zn at 2.76 Å, 1 In at 2.84 Å and 6 Pd (3 at 3.15 and 3 at 3.19 Å)", "Zn": "8 Pd (2 at 2.69 and 6 at 2.76 Å) and 6 Sc at 3.19 Å", "In": "8 Pd (6 at 2.82 and 2 at 2.84 Å) and 6 Sc at 3.23 Å"}, "lowest_mixture_of_other_formulas": [{"formula": "ScPd2In", "space_group": "Fm-3m", "share_of_atoms": 0.5, "formation_energy_eV_per_atom": -0.882, "structure_is_from": "the Materials Project"}, {"formula": "ScPd2Zn", "space_group": "I4/mmm", "share_of_atoms": 0.5, "formation_energy_eV_per_atom": -0.81, "structure_is_from": "OQMD"}], "energy_above_that_mixture_meV_per_atom": 14}, "structure": {"cell": {"a": 4.54, "c": 22.318}, "sites": [["Sc", "6c", 0, 0, 0.2516], ["Pd", "6c", 0, 0, 0.1205], ["Pd", "6c", 0, 0, 0.3726], ["Zn", "3a", 0, 0, 0], ["In", "3b", 0, 0, 0.5]], "relaxed_in": "r²SCAN", "before_relaxation": {"source": "a calculated one from the Alexandria database", "space_group": "R-3m", "cell": {"a": 4.568, "c": 22.592}, "sites": [["Sc", "6c", 0, 0, 0.2519], ["Pd", "6c", 0, 0, 0.1209], ["Pd", "6c", 0, 0, 0.3728], ["Zn", "3a", 0, 0, 0], ["In", "3b", 0, 0, 0.5]]}}, "notes_on_the_results": {"notes": ["The formation energy is relative to hcp Sc (ferromagnetic in r²SCAN, unlike the real metal; the moments lower that metal by about 40 meV per Sc atom), fcc Pd (ferromagnetic in r²SCAN, unlike the real metal; the moments lower that metal by about 10 meV per Pd atom), hcp Zn and tetragonal In.", "No lower state came from starting with parallel or opposed spins."]}, "run_times": {"relaxation_and_ground_state": ["The learned potential PET-MAD, first guess at the structure, which DFT may not use (8 atoms): 11 s on 4 vCPUs (AMD EPYC).", "r²SCAN single point, 9 runs: from 8 s (8 atoms, 64 k-points, spin-polarised) to 22 s (8 atoms, 864 k-points) on 4 vCPUs (Intel Xeon), summing to 2.1 min.", "r²SCAN single point, 2 runs (16 atoms, 128 k-points, spin-polarised, light settings): 8 to 21 s each on 16 vCPUs.", "r²SCAN relaxation (8 atoms, 256 k-points, 4 steps): 12 s on 4 vCPUs (Intel Xeon).", "r²SCAN single point with band energies (8 atoms, 392 k-points, bands at 180 k-points): 5 s on 16 vCPUs (AMD EPYC).", "Together these used 19 vCPU-minutes."]}}